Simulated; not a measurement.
{"formula": "Ca3Zn4Sn4", "space_group": "Immm", "property": "Mössbauer parameters", "of": {"nucleus": "119Sn"}, "method": {"name": "r²SCAN", "program": "dft", "known_error": "In our tests its isomer shifts missed 27 measured ones by 0.12 mm/s on average, and its splittings were typically a quarter off, and too large for tin(II)."}, "notes": ["The parameters are for atoms at rest. Velocities are for the γ ray of 23.87 keV. The splitting has the sign of eQVzz, for the excited level's tabulated quadrupole moment Q of −132 mb (Stone, IAEA, INDC(NDS)-0833, 2021). A site's number counts its element's sites in the structure's order.", "The isomer shift is against CaSnO₃ or SnO₂, from the density at the nucleus by a straight line that is fitted to the measured shifts of 27 sites. How well it ranks similar crystals hasn't been tested.", "Spin–orbit coupling is left out, which can move the gradients at and beside Sn. In our tests it moved some heavy elements' by next to nothing, and Bi's in Bi₂Se₃ by over half.", "The remaining notes are on the crystal's structure and ground state.", "r²SCAN puts grey tin, the reference for Sn, about 0.1 eV per atom too far below white tin, the metal (against the real difference in Mehl et al., arXiv:2010.07168). So a metal's formation energy can be about 0.1 eV too high for each Sn atom, as our fit to measured intermetallics also finds, with a wide scatter. That changes its energy above the hull only where elemental Sn is a competing phase."], "structure": {"cell": {"a": 4.773, "b": 7.024, "c": 15.218}, "sites": [["Ca", "2a", 0, 0, 0], ["Ca", "4j", 0.5, 0, 0.3744], ["Zn", "8l", 0, 0.3137, 0.332], ["Sn", "4h", 0, 0.2007, 0.5], ["Sn", "4i", 0, 0, 0.2201]], "relaxed_in": "r²SCAN", "starting_structure": "a calculated one from the Alexandria database"}, "values": {"sites": {"Sn1": {"isomer_shift_mm_per_s": 1.82, "quadrupole_splitting_mm_per_s": 1.29, "Vzz_1e21_V_per_m2": -14.3, "asymmetry": 0.75, "Vzz_axis": "along a"}, "Sn2": {"isomer_shift_mm_per_s": 1.87, "quadrupole_splitting_mm_per_s": 0.88, "Vzz_1e21_V_per_m2": -9.97, "asymmetry": 0.61, "Vzz_axis": "along c"}}, "mean_isomer_shift_mm_per_s": 1.85}, "ground_state": {"method": "r²SCAN", "program": "dft", "energy_above_hull_meV_per_atom": 32, "magnetic_order": "none"}, "notes_on_the_results": {"notes": ["By Löwdin's projections, Sn1's valence shell holds 1.46 s and 3.51 p electrons, of which the p orbital along the axis of Vzz holds 1.31 electrons, and the two across it 1.10 each on average; Sn2's valence shell holds 1.62 s and 3.79 p electrons, of which the p orbital along the axis of Vzz holds 1.30 electrons, and the two across it 1.24 each on average. These counts move charge from anions to cations, so they compare only between sites with like neighbours, and to about 0.03 electron. In our tests such counts followed large changes of a gradient, but not always those of about 10%. In a few test crystals an s electron was worth about +3.6 mm/s of shift, and a p electron −0.4."]}, "run_times": {"this_property": ["r²SCAN single point with electric field gradients, 2 runs (11 atoms): 11 s (432 k-points) and 18 s (960 k-points) on 16 vCPUs (AMD EPYC).", "r²SCAN single point (11 atoms, 432 k-points): 14 s on 16 vCPUs (AMD EPYC).", "Together these used 11 vCPU-minutes."]}}